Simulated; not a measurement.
{"formula": "LiAg3O2", "space_group": "Ibam", "property": "Seebeck coefficient against doping and temperature", "of": {"carriers": "electrons"}, "method": {"name": "Boltzmann equation at a constant relaxation time, on r²SCAN's bands with spin–orbit coupling", "program": "The DFT code and BoltzTraP2 26.3.1", "known_error": "In our only tests with gaps over 1 eV in r²SCAN, on three oxides and TiCoSb, whose gaps reach 2.2 eV, it fell short of all 14 measured coefficients, typically by a third."}, "notes": ["BoltzTraP2 interpolated the bands from 134 k-points that symmetry leaves distinct, and misses further points near the edges by about 1 meV.", "Each mass is that of one parabolic band with as many electrons and the same conductivity or Seebeck coefficient. Those are of the electrons alone, and count the undoped crystal's own among them.", "The values without an axis are for grains of all orientations side by side.", "While one sign of carrier conducts, the coefficient depends on how the relaxation time changes with energy, and not on its length. The second set of values has scattering in proportion to the density of states, which in doped crystals missed measurements by more, nearly always falling short, and sometimes had the wrong sign.", "The highest power factor is sought among the dopings of 10¹⁷ to 10²¹ per cm³ that give the coefficient the carriers' own sign, and leave the Fermi level within 0.5 eV of the gap.", "Doping only moves the Fermi level in the static crystal's bands, which is crude at 10²¹ per cm³. Phonon drag and polarons are left out, and whether the crystal can be so doped or so heated isn't calculated.", "The remaining notes are on the crystal's structure and ground state.", "r²SCAN puts Cu's and Ag's filled d levels too high, so such a compound's gap is typically 0.8 to 1.5 eV too narrow, and can close."], "caution": "Some of these results are doubtful; see the notes after them.", "values": {"net_doping_per_cm3": [1e+18, 1e+19, 1e+20, 1e+21], "seebeck_coefficient_microvolt_per_K": {"300 K": [-512, -316, -135, -33], "600 K": [-599, -401, -210, -66], "900 K": [-550, -451, -258, -97]}, "seebeck_coefficient_with_scattering_by_density_of_states_microvolt_per_K": {"300 K": [-468, -273, -104, -16], "600 K": [-554, -357, -170, -36], "900 K": [-535, -405, -213, -57]}, "seebeck_coefficient_by_axis_microvolt_per_K": {"a": {"300 K": [-510, -313, -133, -32], "600 K": [-596, -399, -207, -63], "900 K": [-576, -448, -255, -92]}, "b": {"300 K": [-516, -319, -137, -33], "600 K": [-601, -403, -212, -67], "900 K": [-615, -455, -261, -101]}, "c": {"300 K": [-512, -316, -136, -33], "600 K": [-599, -402, -210, -66], "900 K": [-449, -451, -260, -99]}}, "conductivity_over_relaxation_time_1e18_per_ohm_m_s": {"300 K": [0.025, 0.25, 2.5, 23], "600 K": [0.025, 0.25, 2.5, 23], "900 K": [0.029, 0.24, 2.4, 22]}, "conductivity_over_relaxation_time_by_axis_1e18_per_ohm_m_s": {"a": {"300 K": [0.026, 0.26, 2.6, 23], "600 K": [0.026, 0.26, 2.5, 23], "900 K": [0.029, 0.25, 2.5, 22]}, "b": {"300 K": [0.026, 0.27, 2.7, 26], "600 K": [0.027, 0.27, 2.7, 25], "900 K": [0.03, 0.27, 2.7, 25]}, "c": {"300 K": [0.021, 0.21, 2.1, 20], "600 K": [0.021, 0.21, 2.1, 20], "900 K": [0.027, 0.21, 2.1, 20]}}, "undoped_seebeck_coefficient_microvolt_per_K": {"600 K": -11, "900 K": -142}, "undoped_seebeck_coefficient_with_scattering_by_density_of_states_microvolt_per_K": {"600 K": -38, "900 K": -266}, "undoped_seebeck_coefficient_by_axis_microvolt_per_K": {"a": {"600 K": -150, "900 K": -280}, "b": {"600 K": -584, "900 K": -495}, "c": {"600 K": 385, "900 K": 178}}, "undoped_conductivity_over_relaxation_time_1e18_per_ohm_m_s": {"600 K": 0.00028, "900 K": 0.014}, "undoped_conductivity_over_relaxation_time_by_axis_1e18_per_ohm_m_s": {"a": {"600 K": 0.00026, "900 K": 0.012}, "b": {"600 K": 0.0002, "900 K": 0.011}, "c": {"600 K": 0.00037, "900 K": 0.018}}, "undoped_carriers_of_each_sign_per_cm3": {"600 K": 5700000000000000.0, "900 K": 3.5e+17}, "fermi_level_above_the_conduction_band_bottom_eV": {"300 K": [-0.09, -0.03, 0.06, 0.31], "600 K": [-0.23, -0.11, 0.03, 0.3], "900 K": [-0.39, -0.22, -0.02, 0.29]}, "conductivity_mass_in_electron_masses": {"300 K": [1.1, 1.1, 1.1, 1.2], "600 K": [1.1, 1.1, 1.1, 1.2], "900 K": [1.2, 1.2, 1.2, 1.3]}, "seebeck_mass_in_electron_masses": {"300 K": [1.2, 1.2, 1.1, 1.1], "600 K": [1.1, 1.1, 1.1, 1.1], "900 K": [1.1, 1.1, 1.1, 1.2]}, "highest_power_factor_over_relaxation_time_1e10_W_per_m_K2_s": {"300 K": 4.6, "600 K": 12, "900 K": 22}, "doping_at_that_power_factor_per_cm3": {"300 K": 1e+20, "600 K": 3e+20, "900 K": 5e+20}, "seebeck_coefficient_at_that_power_factor_microvolt_per_K": {"300 K": -135, "600 K": -139, "900 K": -135}, "gap_of_these_bands_eV": 1.01}, "structure": {"cell": {"a": 5.963, "b": 9.948, "c": 5.657}, "sites": [["Li", "4a", 0, 0, 0.25], ["Ag", "4d", 0.5, 0, 0], ["Ag", "8e", 0.25, 0.25, 0.25], ["O", "8j", 0.1808, 0.0959, 0]], "relaxed_in": "r²SCAN", "starting_structure": "a measured one from the Crystallography Open Database"}, "ground_state": {"method": "r²SCAN", "program": "dft", "energy_above_hull_meV_per_atom": 0, "magnetic_order": "none"}, "notes_on_the_results": {"notes": ["The undoped crystal's own electrons and holes change the coefficient by 10 μV/K or more up to 10¹⁸ per cm³ at 900 K, and the second set's often at heavier doping and lower temperature too. Those values hang on the gap, and on giving electrons and holes the same relaxation time. r²SCAN usually makes a gap too narrow. HSE06 gives these bands a gap of 1.83 eV.", "The bands have a gap of 1.01 eV, against a gap of 1.02 eV without spin–orbit coupling.", "Within 0.3 eV of their bottom, the conduction bands have minima at Γ (one valley).", "The undoped values hang on the gap, and the coefficient above all on the assumption that electrons and holes have the same relaxation time. At 600 K they hold only for a perfect crystal, since a real one's defects can outnumber so few carriers. At 300 K the gap is too wide for the sums to give them."]}, "run_times": {"this_property": ["r²SCAN+SOC single point with band energies, 3 runs (12 atoms, 72 k-points): from 11 s (bands at 48 k-points) to 12 s (bands at 41 k-points) on 16 vCPUs (AMD EPYC), summing to 35 s.", "BoltzTraP2, band interpolation and Boltzmann transport (12 atoms, 7 bands, 134 irreducible k-points): 3 s on 4 vCPUs (AMD EPYC).", "BoltzTraP2, band interpolation and search for valleys (12 atoms, 7 bands, 134 irreducible k-points): 2 s on 4 vCPUs (AMD EPYC).", "Together these used 9.7 vCPU-minutes."]}}